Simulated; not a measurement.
{"material": "Zn0.67Mg0.33O with Ca on 4.17% of the cation sites, stress-free", "series": ["Wurtzites with 2 Ca on cation sites, in a cell of 48 formula units, stress-free: the host changes", "Zn0.67Mg0.33O with 2 X on cation sites, in a cell of 48 formula units, stress-free: the element X changes", "Zn0.67Mg0.33O with n Ca on cation sites, in a cell of 48 formula units, stress-free: the number n changes"], "method": "Plane-wave PAW DFT in our DFT code, with static nuclei, in a neutral periodic cell of 48 formula units, Zn30Mg16Ca2O48. Structures were searched with the learned potential PET-MAD, which also proposed the steps, and relaxed on r²SCAN+rVV10's forces at the k-point (¼, ¼, ¼). Values in r²SCAN, PBEsol and LDA are each relaxed again in that functional, on its own lattice, and HSE06's are single points on the r²SCAN+rVV10 structures. Energies, gaps and charges are taken on four k-points that include Γ, after a search for lower electronic states, which also tries spin in the main method, and in the others if the gap is narrow. A gap is between the last filled and the first empty level there, a defect's included. The smooth cutoff is centred at 570 eV, or 510 eV in HSE06. The cell's size and c/a are free, and it keeps its hexagonal or cubic shape. The cations are in one fixed quasi-random arrangement. Coordinations are Hoppe's effective ones, with their weighted bond lengths. The layered structure is the wurtzite's own cell, relaxed with each column's mean buckling held at zero, so it needn't be a minimum. Rock salt and zinc blende have a quasi-random arrangement of their own. Two cells' levels are lined up by the mean electrostatic potential at their O atoms. There is no vibrational, surface or interface energy.", "known_errors": ["The checks against measurements give mean differences, for r²SCAN+rVV10 unless another method is named. Our marks were set beforehand. A value's is in brackets, and changes between compositions or stresses have to be within 50% of their size, with 80% going the right way.", "The lattice constant a, against AlScN and GaScN films: 0.8% off on 13 values (mark 1%); the changes are 31% off; 9 of 9 go the right way. This met our marks.", "The ratio c/a, against AlScN, AlBN, GaScN and ZnMgO films: 0.9% off on 20 values (mark 1.5%); the changes are 33% off; 12 of 12 go the right way. This met our marks.", "The HSE06 gap, against AlScN, AlBN, AlYN and ZnMgO films: 12% off on 13 values (mark 10%); the changes are 39% off; 7 of 8 go the right way. This missed our marks.", "The dopant's share past which rock salt is lower than wurtzite, against where it first appears in films: 33% off on 4 values (mark 25%). This missed our marks. It's 49% against 35 to 40% in AlScN, 37% against 58% in ZnMgO, and 19% against 30% in AlCrN.", "Other dopants weren't checked, nor the effects of vacancies or strain.", "VASP's r²SCAN+rVV10 differs by 1% on 7 energies (of 339 meV per formula unit on average).", "In undoped crystals, on 33 energies (of 350 meV per formula unit on average), the differences from the RPA are 3% for r²SCAN+rVV10, 5% for r²SCAN, 9% for PBEsol, 6% for LDA and 4% for HSE06.", "A doped cell's stress-free phases are searched twice, the second time harder. So a lower form may remain.", "Another quasi-random arrangement of the dopants changed 36 energies between phases by 5% on average, and 27 meV per formula unit at most."], "energy_over_the_wurtzite_phase_meV_per_formula_unit": {"layered hexagonal (held flat)": {"r²SCAN+rVV10": 36.9, "r²SCAN": 48.3, "PBEsol": 48.6, "LDA": 42.1, "HSE06": 61.9, "methods_agree_on_the_sign": "yes"}, "rock salt": {"r²SCAN+rVV10": -0.2, "r²SCAN": 48.9, "PBEsol": 54.7, "LDA": 30.1, "HSE06": 100.4, "methods_agree_on_the_sign": "too close to tell"}, "zinc blende": {"r²SCAN+rVV10": 30.7, "r²SCAN": 31.0, "PBEsol": 26.7, "LDA": 26.0, "HSE06": 35.3, "methods_agree_on_the_sign": "yes"}}, "lowest_of_these": {"r²SCAN+rVV10": "rock salt or wurtzite (within 2 meV)", "r²SCAN": "wurtzite", "PBEsol": "wurtzite", "LDA": "wurtzite", "HSE06": "wurtzite"}, "changes": {"from": "ZnO with Mg on 33.3% of the cation sites, stress-free", "the layered hexagonal (held flat) phase's energy over the wurtzite phase's, in meV per formula unit": {"r²SCAN+rVV10": -5.3, "r²SCAN": -5.4, "PBEsol": -6.7, "LDA": -7.8, "HSE06": -5.5, "methods_agree_on_the_sign": "yes"}, "the rock salt phase's energy over the wurtzite phase's, in meV per formula unit": {"r²SCAN+rVV10": -15.7, "r²SCAN": -16.1, "PBEsol": -18.2, "LDA": -20.7, "HSE06": -16.2, "methods_agree_on_the_sign": "yes"}, "the zinc blende phase's energy over the wurtzite phase's, in meV per formula unit": {"r²SCAN+rVV10": 2.3, "r²SCAN": 2.2, "PBEsol": 2.1, "LDA": 2.2, "HSE06": 1.7, "methods_agree_on_the_sign": "too close to tell"}, "the wurtzite phase's gap, in eV": {"r²SCAN+rVV10": 0.1, "r²SCAN": 0.1, "PBEsol": 0.11, "LDA": 0.11, "HSE06": 0.09, "methods_agree_on_the_sign": "yes"}, "the wurtzite phase's last filled and first empty levels, in eV": {"HSE06": [-0.1, -0.01]}}, "phases": {"wurtzite": {"search": "PET-MAD relaxed 51 starts, of which 51 kept this phase, and r²SCAN+rVV10 refined 2.", "r²SCAN+rVV10": {"a_A": 3.264, "c_A": 5.159, "c_over_a": 1.581, "mean_u": 0.3855, "least_and_most_buckling_of_a_column_A": [0.45, 0.62], "volume_per_cation_site_A3": 23.79, "by_element": {"Zn": {"coordination": 4.0, "bond_A": 1.974, "bader_charge_e": 1.27}, "Mg": {"coordination": 4.0, "bond_A": 1.964, "bader_charge_e": 1.73}, "Ca": {"coordination": 4.0, "bond_A": 2.188, "bader_charge_e": 1.52}, "O": {"coordination": 3.9, "bond_A": 1.974, "bader_charge_e": -1.44}}}, "r²SCAN": {"a_A": 3.271, "c_A": 5.179}, "PBEsol": {"a_A": 3.268, "c_A": 5.182}, "LDA": {"a_A": 3.228, "c_A": 5.119}, "gap_eV": {"r²SCAN+rVV10": 2.13, "r²SCAN": 2.17, "PBEsol": 1.59, "LDA": 1.7, "HSE06": 3.43}}, "layered hexagonal (held flat)": {"r²SCAN+rVV10": {"a_A": 3.462, "c_A": 4.351, "c_over_a": 1.257, "mean_u": 0.5, "least_and_most_buckling_of_a_column_A": [0.0, 0.0], "volume_per_cation_site_A3": 22.58, "by_element": {"Zn": {"coordination": 4.6, "bond_A": 2.04, "bader_charge_e": 1.3}, "Mg": {"coordination": 4.8, "bond_A": 2.034, "bader_charge_e": 1.74}, "Ca": {"coordination": 5.0, "bond_A": 2.209, "bader_charge_e": 1.5}, "O": {"coordination": 4.7, "bond_A": 2.043, "bader_charge_e": -1.45}}}, "r²SCAN": {"a_A": 3.469, "c_A": 4.367}, "PBEsol": {"a_A": 3.466, "c_A": 4.376}, "LDA": {"a_A": 3.427, "c_A": 4.314}, "gap_eV": {"r²SCAN+rVV10": 1.95, "r²SCAN": 2.0, "PBEsol": 1.42, "LDA": 1.53, "HSE06": 3.21}, "last_filled_and_first_empty_levels'_shifts_from_the_wurtzite_phase_eV": {"HSE06": [0.33, 0.12]}}, "rock salt": {"search": "PET-MAD relaxed 51 starts, of which 51 kept this phase, and r²SCAN+rVV10 refined 2.", "r²SCAN+rVV10": {"a_A": 4.259, "volume_per_cation_site_A3": 19.31, "by_element": {"Zn": {"coordination": 6.0, "bond_A": 2.132, "bader_charge_e": 1.32}, "Mg": {"coordination": 6.0, "bond_A": 2.106, "bader_charge_e": 1.75}, "Ca": {"coordination": 6.0, "bond_A": 2.243, "bader_charge_e": 1.5}, "O": {"coordination": 5.9, "bond_A": 2.126, "bader_charge_e": -1.47}}}, "r²SCAN": {"a_A": 4.27}, "PBEsol": {"a_A": 4.27}, "LDA": {"a_A": 4.218}, "gap_eV": {"r²SCAN+rVV10": 2.41, "r²SCAN": 2.4, "PBEsol": 1.67, "LDA": 1.9, "HSE06": 3.58}, "last_filled_and_first_empty_levels'_shifts_from_the_wurtzite_phase_eV": {"HSE06": [0.4, 0.55]}}, "zinc blende": {"search": "PET-MAD relaxed 51 starts, of which 51 kept this phase, and r²SCAN+rVV10 refined 2.", "r²SCAN+rVV10": {"a_A": 4.566, "volume_per_cation_site_A3": 23.79, "by_element": {"Zn": {"coordination": 4.0, "bond_A": 1.973, "bader_charge_e": 1.26}, "Mg": {"coordination": 4.0, "bond_A": 1.961, "bader_charge_e": 1.73}, "Ca": {"coordination": 4.0, "bond_A": 2.186, "bader_charge_e": 1.52}, "O": {"coordination": 3.9, "bond_A": 1.973, "bader_charge_e": -1.43}}}, "r²SCAN": {"a_A": 4.578}, "PBEsol": {"a_A": 4.577}, "LDA": {"a_A": 4.52}, "gap_eV": {"r²SCAN+rVV10": 2.03, "r²SCAN": 2.07, "PBEsol": 1.49, "LDA": 1.6, "HSE06": 3.3}, "last_filled_and_first_empty_levels'_shifts_from_the_wurtzite_phase_eV": {"HSE06": [0.01, -0.11]}}}, "r²SCAN+rVV10_structure_of_the_wurtzite_phase": {"cell_A": [[9.791, 0.0, 0.0], [0.0, 11.305, 0.0], [0.0, 0.0, 10.317]], "fractional_positions": {"Zn": "0.9997 0.9992 0.9995; 0.1698 0.2469 0.9989; 0.0017 0.1635 0.2466; 0.0012 0.9984 0.4970; 0.1651 0.2512 0.5008; 0.0025 0.1607 0.7502; 0.1736 0.4158 0.7531; 0.1710 0.9200 0.2503; 0.0055 0.5011 0.5023; 0.0047 0.6708 0.7568; 0.1700 0.9194 0.7516; 0.3363 0.1684 0.2540; 0.5003 0.4175 0.2499; 0.5015 0.2514 0.5026; 0.3360 0.5010 0.0037; 0.4984 0.7509 0.0004; 0.5005 0.9168 0.2488; 0.4994 0.7504 0.4993; 0.4960 0.9157 0.7516; 0.8316 0.2471 0.0038; 0.6623 0.1656 0.2499; 0.6654 0.9978 0.5000; 0.8336 0.2421 0.4947; 0.6635 0.1609 0.7502; 0.6650 0.4999 0.0053; 0.8277 0.9198 0.2495; 0.6636 0.5036 0.4955; 0.8313 0.7502 0.5087; 0.6604 0.6699 0.7505; 0.8344 0.9196 0.7483", "Mg": "0.1684 0.4100 0.2482; 0.0011 0.4952 0.0020; 0.1712 0.7534 0.9952; 0.1678 0.7527 0.5086; 0.3332 0.0025 0.0013; 0.4999 0.2519 0.9988; 0.3339 0.0008 0.4984; 0.3335 0.1672 0.7483; 0.4950 0.4189 0.7503; 0.3368 0.6694 0.2515; 0.3324 0.4998 0.4990; 0.3348 0.6643 0.7503; 0.6671 0.0002 0.9976; 0.8324 0.4106 0.2536; 0.8293 0.7530 0.9911; 0.6622 0.6704 0.2477", "Ca": "0.9974 0.6711 0.2454; 0.8314 0.4129 0.7391", "O": "0.9996 0.9968 0.1923; 0.1691 0.2453 0.1911; 0.0030 0.1646 0.4389; 0.1679 0.4160 0.4393; 0.0029 0.9960 0.6891; 0.1659 0.2496 0.6934; 0.9999 0.1668 0.9427; 0.1696 0.4152 0.9456; 0.0000 0.4836 0.1913; 0.1843 0.7590 0.1843; 0.0007 0.6698 0.4591; 0.1689 0.9159 0.4428; 0.0182 0.5086 0.6938; 0.1712 0.7526 0.6995; 0.0007 0.6661 0.9541; 0.1683 0.9200 0.9426; 0.3363 0.0042 0.1925; 0.4995 0.2525 0.1898; 0.3340 0.1680 0.4463; 0.4985 0.4165 0.4419; 0.3341 0.0027 0.6896; 0.5005 0.2520 0.6957; 0.3365 0.1666 0.9391; 0.5003 0.4174 0.9417; 0.3318 0.5017 0.1966; 0.4985 0.7511 0.1920; 0.3304 0.6668 0.4437; 0.4987 0.9167 0.4410; 0.3336 0.5005 0.6893; 0.4958 0.7520 0.6908; 0.3343 0.6655 0.9404; 0.4987 0.9179 0.9437; 0.6634 0.0024 0.1884; 0.8318 0.2452 0.1965; 0.6631 0.1644 0.4413; 0.8344 0.4153 0.4505; 0.6635 0.9952 0.6920; 0.8331 0.2264 0.6839; 0.6648 0.1665 0.9425; 0.8317 0.4150 0.9540; 0.6691 0.5016 0.1988; 0.8136 0.7603 0.1800; 0.6677 0.6701 0.4390; 0.8328 0.9156 0.4426; 0.6477 0.5095 0.6849; 0.8332 0.7492 0.7016; 0.6639 0.6654 0.9424; 0.8330 0.9196 0.9393"}}, "run_times": ["one phase's search with PET-MAD, and its r²SCAN+rVV10 relaxations in our DFT code, 6 runs (96 atoms): 75 to 178 s each on 8 vCPUs (AMD EPYC, AMD EPYC 9755).", "one route's r²SCAN+rVV10 relaxations and elastic bands in our DFT code, with starts and steps from PET-MAD (96 atoms): 525 s on 8 vCPUs (AMD EPYC 9755).", "r²SCAN+rVV10 single points in our DFT code, with a search for lower electronic states and Bader charges (96 atoms): 570 s on 8 vCPUs (AMD EPYC 9755).", "the phases, bands and saddle relaxed again in r²SCAN, in our DFT code, with steps from PET-MAD (96 atoms): 697 s on 8 vCPUs (AMD EPYC 9755).", "r²SCAN single points in our DFT code, with a search for lower electronic states (96 atoms): 167 s on 8 vCPUs (AMD EPYC 9755).", "the phases, bands and saddle relaxed again in PBEsol, in our DFT code, with steps from PET-MAD (96 atoms): 554 s on 8 vCPUs (AMD EPYC 9755).", "PBEsol single points in our DFT code, with a search for lower electronic states (96 atoms): 169 s on 8 vCPUs (AMD EPYC 9755).", "the phases, bands and saddle relaxed again in LDA, in our DFT code, with steps from PET-MAD (96 atoms): 343 s on 8 vCPUs (AMD EPYC 9755).", "LDA single points in our DFT code, with a search for lower electronic states (96 atoms): 120 s on 8 vCPUs (AMD EPYC 9755).", "HSE06 single points in our DFT code, with a search for lower electronic states (96 atoms): 41 s on one H100."]}